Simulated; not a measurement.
{"property": "migration barrier, by several methods", "host": "ZnS", "host_structure": "zinc-blende", "defect": "interstitial Pd", "charge": 0, "unpaired_electrons": 0, "definition": "The highest point of the lowest path that was found on which the guest can travel without end in at least one direction, counted from the defect's lowest form (a form is a relaxed local minimum), at a fixed charge and spin. As for diffusion in equilibrium, the path needn't pass through that form, though a guest that starts there has to get out of it first. The guest may take a host atom's site while that atom stays beside it (within 3.3 Å for the lowest form, unless the path has a lower one, and about 4.7 Å on the way, or 0.3 Å more in the larger cell). It leaves out the energy to form the defect, and any trapping at others. That path is r²SCAN's, for travel in all three dimensions. A rough first look in r²SCAN tried the charges +2, +1 and 0. This one was taken as the lowest of those over part of the gap. It needn't be the stable one at a given Fermi level.", "in_every_method": "The structures are r²SCAN's, in fixed supercells on the host's r²SCAN lattice, and the other methods' values are at those. A method shares the doubts of those that it builds on. There is no zero-point, thermal or spin–orbit term, and the two functionals have no added dispersion term. The values are for supercells with no spin polarisation, and a state with opposite moments on two parts of the defect can be lower.", "check_against_measurements": "Only the two functionals were set against measurements of anything like this defect. The search can miss a lower form or path, which no later method would mend, and a measured barrier can include trapping or be along a harder direction.", "methods": [{"method": "r²SCAN", "program": "dft", "how": "Plane-wave PAW DFT, on the host's r²SCAN lattice, with the supercell fixed and all atoms free. Forms were relaxed from many starts and joined by climbing-image elastic bands, in r²SCAN at 420 eV, in 64 sites with 2×2×2 k-points. The search then went on from its low forms and hops in 216 sites with one mean-value k-point. In all it took 35 relaxations and 8 bands in r²SCAN. r²SCAN's barrier is from single points on the deciding structures, at 520 eV with 2×2×2 k-points. Those runs were made earlier, and aren't among the times below.", "known_error": "It missed 10 loosely measured barriers of interstitials, most in nitrides, by 0.43 eV on average (at worst 1.15 too low).", "barrier_eV": 0.38}, {"method": "HSE06", "program": "dft", "how": "r²SCAN's value, plus the change from r²SCAN to HSE06 in self-consistent single points, in 64 sites at 520 eV with 2×2×2 k-points.", "known_error": "With its own structures it did about as well as r²SCAN on those.", "barrier_eV": 0.44}, {"method": "RPA+ on r²SCAN's orbitals", "program": "dft", "how": "r²SCAN's value, plus the change from r²SCAN to exact exchange with random-phase correlation and a local short-range correction, evaluated once on r²SCAN's orbitals. That is for the whole cell of 64 sites at 500 eV, without the cores' correlation, at the one k-point (½, ½, 0).", "known_error": "It wasn't checked on this sort of defect, and was no nearer than r²SCAN to other guests' measured barriers. Another k-point moved its change by up to 0.24 eV in a test with a small gap, and by 0.03 or less in four others.", "barrier_eV": 0.44, "each_run_with_its_scf": ["14.9 minutes on 32 vCPUs, with 18 GiB", "17.8 minutes on 32 vCPUs, with 18 GiB"]}, {"method": "RPA+ on HSE06's orbitals", "program": "dft", "how": "HSE06's value, plus the change from HSE06 to exact exchange with random-phase correlation and a local short-range correction, evaluated once on HSE06's orbitals. That is for the whole cell of 64 sites at 500 eV, without the cores' correlation, at the one k-point (½, ½, 0).", "known_error": "It wasn't checked on this sort of defect, and was no nearer than r²SCAN to other guests' measured barriers. Other k-points moved its change by up to 0.05 eV in five hops in Si and Ge.", "barrier_eV": 0.45, "each_run_with_its_scf": ["20.0 minutes on 32 vCPUs, with 24 GiB", "20.8 minutes on 32 vCPUs, with 24 GiB"]}, {"method": "CCSD(T) embedded in RPA+", "program": "dft", "how": "The value in RPA+ on HSE06's orbitals, plus the change when coupled cluster with singles, doubles and perturbative triples replaces it for a region around the defect, in the same cell and at the same k-point. It keeps about 8 to 11 virtual natural orbitals for each occupied one, with an MP2 correction for more. The rest of the crystal stays in RPA+.", "known_error": "It wasn't checked on this sort of defect, and was no nearer than r²SCAN to other guests' measured barriers. A larger region or more virtual orbitals moved it by up to 0.03 eV in five simple closed-shell hops.", "why_null": "It wasn't run, since a region of whole shells, with all the nearest neighbours of the atoms that change, would have over about 48 occupied orbitals, the limit that was set for these machines' memory.", "barrier_eV": null}], "structures": {"about": "r²SCAN's places in the smaller cell, in Å, of the atoms near the change, at the minimum and then at the saddle, where like atoms are paired by nearness. The saddle needn't lie beside the minimum, so the arrows needn't show a single hop, and an atom's periodic image may be nearer to the guest than the place that is shown.", "unit_cell_ang": [[5.389, 0.0, 0.0], [0.0, 5.389, 0.0], [0.0, 0.0, 5.389]], "supercell_ang": [[0.0, -10.778, 0.0], [-10.778, 0.0, 0.0], [0.0, 0.0, -10.778]], "atoms": ["Pd 0.00 0.00 0.00 → -1.32 1.33 -1.12", "Zn -2.67 -0.02 -0.01 → -2.81 -0.16 0.08", "Zn 0.03 2.69 -0.01 → 0.17 2.82 0.08", "S -1.41 1.43 1.44 → -1.32 1.33 1.42", "S -1.40 -1.46 -1.45 → -1.34 -1.43 -1.37", "S 1.47 1.42 -1.45 → 1.44 1.35 -1.37", "S 1.47 -1.46 1.42 → 1.37 -1.36 1.33", "Zn 0.03 -0.02 -2.71 → 0.05 -0.04 -2.76", "Zn -2.67 2.68 -2.71 → -2.69 2.70 -2.75", "Zn 0.02 -0.02 2.69 → 0.04 -0.03 2.69", "Zn 0.03 -2.72 -0.01 → 0.03 -2.72 -0.01", "Zn 2.73 -0.02 -0.01 → 2.73 -0.02 -0.01", "S -4.01 1.33 -1.36 → -4.08 1.31 -1.37", "S -1.32 4.02 -1.36 → -1.30 4.09 -1.37", "S -1.32 1.33 -4.05 → -1.32 1.33 -4.13"]}, "run_times": ["r²SCAN single point, in the DFT code, 2 runs (65 atoms): 19 to 25 s each on 16 vCPUs (AMD EPYC).", "HSE06 single point, in the DFT code, 2 runs (65 atoms): 116 to 127 s each on 16 vCPUs (AMD EPYC).", "RPA+ single point on r²SCAN's orbitals, in the DFT code, 2 runs (65 atoms): 896 to 1,069 s each on 32 vCPUs (AMD EPYC).", "RPA+ single point on HSE06's orbitals, in the DFT code, 2 runs (65 atoms): 1,203 to 1,249 s each on 32 vCPUs (AMD EPYC)."]}